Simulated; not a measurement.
{"molecule": "TaO(OH)3", "what": "The cross section and rate for the ionisation of trihydroxooxotantalum by electrons, with its polarisability, in the gas", "formula": "H3O4Ta", "ligands": {"OH": "hydroxo"}, "about": "Each species is calculated as one molecule in vacuum, in its lowest form found. Molecules are chosen to fill series, and some have never been made.", "series": ["The ions of MO(OH)3, in the gas", "The ions of Ta(O)X3, in the gas", "The ions of TaO(OH)ₙ, in the gas"], "method": {"structure": "The lowest form found of the neutral, a singlet, from starts that the learned potential OrbMol-v2 proposed. It was relaxed in ωB97X-D3(BJ), in PySCF.", "cross_section": "The binary-encounter-Bethe (BEB) model of Kim and Rudd (Phys. Rev. A 50, 3954), a formula with no fitted constant, on the binding and kinetic energies of Hartree–Fock orbitals from PySCF 2.15.1. Those are in def2-TZVP. The level with the largest share (100%) of the orbital that ωB97X-D3(BJ)'s ion lacks is moved to ωB97M-V's vertical ionisation energy, as is any that lies above that, and the others keep Hartree–Fock's energies, which are often too deep. The rates depend strongly on those levels, so they're rougher than the peak. It's the total over all the ions that a collision gives, but leaves out excitation followed by autoionisation. Orbitals of like energies are listed together. Atoms beyond Ne have that basis uncontracted, and SBKJC core potentials, after Huo and Kim (Chem. Phys. Lett. 319, 576). Ionisation from those cores is left out.", "on_G₀W₀'s_levels": "The same sum, on ωB97X-D3(BJ)'s orbitals in that basis, with their binding energies from PySCF's G₀W₀ (density-fitted, by analytic continuation), and with no level moved. Each estimates a band of the photoelectron spectrum, without spin–orbit coupling, though beyond about 20 eV a real band often breaks up into satellites. Levels that DFT puts deeper than 40 eV only keep DFT's energies, and are marked so. A level's make-up is Löwdin's, in the free atoms' orbitals.", "dipole_and_polarisability": "ωB97M-V without its VV10 term, in PySCF, with all electrons in x2c-TZVPPall and diffuse functions. The polarisability is the electronic part alone, from the dipole in small static fields."}, "checks_against_measurements": ["On 1 measured peak cross section of a transition metal's compound, BEB on Hartree–Fock's levels is off by 0.30 Å² (2.0%), but that is too few to judge. BEB on G₀W₀'s levels is off by 9.7%.", "The rates, and the cross sections away from the peak, aren't checked.", "On 23 measured first photoelectron bands of transition metals' compounds (mostly closed shells), G₀W₀ is off by a mean of 0.25 eV (2.6%) and at most 0.7 eV, which passes the limit of 5% that was set beforehand. Their deeper levels aren't checked.", "On 16 measured polarisabilities (of hydrides, halides, three metallocenes and OsO4), ωB97M-V is off by a mean of 0.31 Å³ (3.6%), which passes the limit of 6% that was set beforehand, as do its trends. It had no case like this one, so this counts as unchecked."], "doubts": ["Some of these results are doubtful; see the notes after them."], "vertical_ionisation_energy_eV": {"ωB97M-V": 11.55, "PBE0-D3(BJ)": 11.41, "r²SCAN-D4": 11.05, "B2GP-PLYP-D3(BJ)": 11.8, "CCSD(T)": 11.83}, "Hartree–Fock_orbitals_[binding_eV,kinetic_eV,electrons]": [[13.1, 54.7, 4, "moved to the ionisation energy"], [13.8, 62.6, 4], [14.2, 59.9, 4], [15.6, 54.7, 6], [19.3, 53.0, 6], [32.6, 81.1, 2], [36.0, 74.4, 6], [51.7, 46.2, 6], [90.2, 36.0, 2], [559.6, 794.5, 8]], "BEB_cross_section_Å²": {"12 eV": 0.0581, "15 eV": 0.629, "20 eV": 2.51, "30 eV": 5.73, "50 eV": 8.81, "70 eV": 9.96, "100 eV": 10.3, "200 eV": 8.92, "500 eV": 5.62, "1000 eV": 3.5}, "its_peak": {"eV": 96, "Å²": 10.3}, "BEB_rate_coefficient_for_Maxwellian_electrons_m³_per_s": {"kT = 2 eV": {"value": 9.4e-17, "with_the_methods'_highest_and_lowest_ionisation_energies": [8.4e-17, 1.2e-16]}, "kT = 3 eV": {"value": 1.1e-15, "with_the_methods'_highest_and_lowest_ionisation_energies": [9.8e-16, 1.2e-15]}, "kT = 5 eV": {"value": 8.8e-15, "with_the_methods'_highest_and_lowest_ionisation_energies": [8.5e-15, 9.5e-15]}, "kT = 10 eV": {"value": 5.6e-14, "with_the_methods'_highest_and_lowest_ionisation_energies": [5.4e-14, 5.8e-14]}}, "on_G₀W₀'s_levels": {"G₀W₀_levels_[binding_eV,kinetic_eV,electrons,make-up]": [[11.9, 59.7, 6, "90% O 2p"], [12.0, 65.8, 2, "88% O 2p"], [12.4, 60.0, 4, "97% O 2p"], [13.7, 54.4, 6, "77% O 2p, 21% Ta 5d"], [17.5, 54.5, 6, "70% O 2p"], [26.6, 82.7, 2, "81% O 2s"], [31.1, 75.0, 6, "74% O 2s"], [46.3, 46.0, 6, "95% Ta 5p", "DFT's"], [80.5, 36.4, 2, "97% Ta 5s", "DFT's"], [523.1, 793.9, 8, "100% O 1s", "DFT's"]], "BEB_cross_section_Å²": {"12 eV": 0.0202, "15 eV": 1.18, "20 eV": 3.59, "30 eV": 7.17, "50 eV": 10.6, "70 eV": 11.7, "100 eV": 12.0, "200 eV": 10.2, "500 eV": 6.37, "1000 eV": 3.95}, "its_peak": {"eV": 91, "Å²": 12.0}, "BEB_rate_coefficient_for_Maxwellian_electrons_m³_per_s": {"kT = 2 eV": 1.5e-16, "kT = 3 eV": 1.6e-15, "kT = 5 eV": 1.2e-14, "kT = 10 eV": 7.1e-14}, "agreement": "Its first level, at 11.83 eV, is 2% above ωB97M-V's vertical ionisation energy without its spin–orbit shift. Its peak is 17% above that on Hartree–Fock's levels, and its rate at kT = 3 eV is 50% above theirs."}, "in_ωB97M-V": {"dipole_moment_D": 0.17, "mean_polarisability_Å³": 7.92}, "atoms_in_ωB97X-D3(BJ)_Å": "Ta 0.000 0.000 0.000; O -0.134 1.241 -1.184; O 1.467 -1.141 -0.449; H 2.077 -1.102 -1.186; O 0.301 0.794 1.713; H 0.375 1.715 1.964; O -1.620 -1.016 0.037; H -2.422 -0.925 -0.478", "notes_on_the_results": {"doubts": ["In r²SCAN-D4, TaO(OH)3⁺ at the neutral's structure slid away from the electronic state that it started in."]}, "run_times": ["ωB97X-D3(BJ) relaxations of a neutral species, with its vibrations, and its single points in four functionals and with spin–orbit coupling, and its ions at that structure, its Hartree–Fock orbitals and its dipole in small fields, in PySCF (8 atoms): 476 s on 8 vCPUs (AMD EPYC).", "ωB97X-D3(BJ) single points of a neutral and its cation, with the neutral's Hartree–Fock orbitals and G0W0 levels, in PySCF (8 atoms): 37 s on 4 vCPUs (Intel Xeon)."]}